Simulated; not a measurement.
{"formula": "CaMg3(CO3)4", "space_group": "R32", "property": "point defect", "of": {"defect": "O vacancy", "site": ["O", "18f", 0.0106, 0.2088, 0.1826]}, "method": {"name": "r²SCAN supercell at one k-point, searched from several starting structures in PBEsol, corrected for its size, and set against HSE06's band edges", "program": "VASP 6.6.1, with our DFT code for the band edges and the permittivity, and pydefect 0.10.1 for the correction", "known_error": "Seven anion vacancies' levels were 0.6 eV from measured ones on average; formation energies were 0.5 eV off for Schottky and Frenkel pairs, nearly all in halides, and a like calculation of neutral oxygen vacancies was 0.8 eV off."}, "notes": ["The remaining notes are on the crystal's structure and ground state.", "The gap in r²SCAN is typically 20 to 30% too narrow, by our tests."], "values": {"host_band_gap_eV": 7.04, "stable_charges": [2, 0, -1, -2], "further_charges_may_be_stable": true, "transition_levels": [{"charges": "+2/0", "above_valence_band_eV": 2.55, "below_conduction_band_eV": 4.48}, {"charges": "0/-1", "above_valence_band_eV": 5.77, "below_conduction_band_eV": 1.26}, {"charges": "-1/-2", "above_valence_band_eV": 6.49, "below_conduction_band_eV": 0.54}], "formation_energy_with_fermi_level_at_valence_band_top_eV": {"+2": -2.62, "+1": -0.04, "0": 2.48, "-1": 8.26, "-2": 14.75}, "formation_energy_with_fermi_level_in_mid_gap_eV": 2.48, "growth_for_these_energies": {"favours_the_defect": "most", "chemical_potentials_from_elements_at_0_K_eV": {"O": -2.55}, "in_equilibrium_with": ["the phases into which the crystal would decompose, in its place", "elemental C", "solid MgCO₃ from the Materials Project", "solid MgO from the Materials Project"]}, "opposite_growth": {"chemical_potentials_from_elements_at_0_K_eV": {"O": -1.1}, "in_equilibrium_with": ["the phases into which the crystal would decompose, in its place", "O₂ gas at 1000 K and 1 bar"], "adds_to_formation_energy_eV": 1.45}, "unpaired_electrons": {"+2": 0, "0": 0, "-1": 1, "-2": 0}, "capture_of_a_carrier": {"charge_before": 2, "captures": "electron", "zero_phonon_line_eV": 4.45, "relaxation_energy_eV": 3.07, "mean_phonon_energy_meV": 63, "huang_rhys_factor": 48.7, "classical_barrier_to_nonradiative_capture_eV": 0.16, "emission_peak_if_radiative_eV": 1.39, "emission_width_at_300_K_eV": 1.13}}, "structure": {"cell": {"a": 9.507, "c": 7.773}, "sites": [["Ca", "3a", 0, 0, 0], ["Mg", "9d", 0.5438, 0, 0], ["C", "3b", 0, 0, 0.5], ["C", "9e", 0.4553, 0, 0.5], ["O", "9e", 0.5909, 0, 0.5], ["O", "9e", 0.8649, 0, 0.5], ["O", "18f", 0.0106, 0.2088, 0.1826]], "relaxed_in": "r²SCAN", "starting_structure": "a measured one from the Crystallography Open Database"}, "ground_state": {"method": "r²SCAN", "program": "our DFT code", "energy_above_hull_meV_per_atom": 5, "magnetic_order": "none"}, "notes_on_the_results": {"notes": ["Charges from +2 to −2 were calculated, in a supercell of 80 atoms whose images lie 9.5 Å apart. There, at one mean-value k-point, away from Γ, VASP relaxed 14 defect structures with PBEsol, and then, with r²SCAN, the best at each charge that the defect held. A relaxation stops, often at its first step in the second functional, once it is predicted to gain under 4 meV more in the first or 8 meV in the second, and that gain is counted. One that runs out of steps may have up to 50 meV left. The size correction (after Kumagai and Oba) uses a static permittivity of 7.8 to 8.5 by axis. Of three sites it is on the one that is lowest at a charge of +2, by 0.49 and 0.79 eV in PBEsol. Its other charges were started only there, and on another site its levels may differ.", "Aligned by the mean electrostatic potential, HSE06's valence-band top lies 0.93 eV below r²SCAN's, and its conduction-band bottom 0.46 eV above r²SCAN's, whose gap is 5.64 eV with the supercell's settings. Unless it is said below, a deep level stays put while those edges move, so its depth changes by that edge's shift.", "The level (+2/0) takes more than one electron at once, but there the charge +1 lies 0.03 eV higher, so near that a negative U isn't shown.", "At a charge of +2, one O atom nearby moves 1.4 Å, to lie between two empty sites, and then has 2 C at 1.42 Å. At a charge of 0, one O atom nearby moves 2.9 Å, into the empty site (so that the vacancy is then on that atom's site), and then has 1 C at 1.28 Å and 1 Mg at 2.03 Å. At a charge of −1, with one unpaired electron and 62% of the atoms' spin on one C, one O atom nearby moves 3.0 Å, into the empty site (so that the vacancy is then on that atom's site), and then has 1 C at 1.28 Å and 1 Mg at 1.99 Å. At a charge of −2, its nearest C (at first 1.28 Å away) moves about 0.45 Å inwards.", "These energies put the crystal 5 meV per atom above its competing phases of other formulas, which is within the functional's error, so it is taken as level with them, which narrows the chemical potentials' range or fixes them.", "At a charge of +2 the defect can capture an electron from the conduction-band bottom, which frees 4.45 eV. The atoms then move, by 6.8 amu^½ Å in mass-weighted distance, and give 3.07 eV to phonons, so the emission peaks at 1.39 eV. Of that relaxation, 0.52 eV is the correction for the cell's size, mostly for the ions' polarisation beyond it. The motion and its forces are only those within the cell. By the forces that set off that motion, the phonons' mean energy is 63 meV, and so the Huang–Rhys factor is 49. That makes the band 1.03 eV wide at half its height in the cold, and 1.13 eV at 300 K. The two states' parabolas cross 0.16 eV up, which is the classical barrier to capture without light. Any error in HSE06's gap passes into these energies. This capture is at the level (+2/+1), 2.58 eV above the valence-band top and 4.45 eV below the conduction-band bottom. That isn't among the levels above, since the state at a charge of +1 misses being stable by 0.03 eV where it comes nearest. In that state, with one unpaired electron and 92% of the atoms' spin on one C and two O, one O atom nearby moves 2.7 Å, into the empty site (so that the vacancy is then on that atom's site), and then has 1 C at 1.29 Å and 1 Mg at 2.07 Å. Stiff modes rule the phonons' mean energy, so the Huang–Rhys factor is a lower bound. The electron is taken from its band's edge, though by this method it first traps itself in this crystal, by 1.60 eV, which would lower the zero-phonon line by as much. In our tests in GaN, this method's emission peaks were 0.15 to 0.9 eV too low.", "O₂ is taken as no richer than at 1000 K and 1 bar, and all else is at 0 K. With the Fermi level less than 1.31 eV above the valence-band top its energy is below zero, so it would form until it had pushed the Fermi level back.", "By this method, the last electron at a charge of −1 and −2 is bound hardly more deeply, if at all, than one that traps itself in the perfect crystal, which gains 1.60 eV with its self-interaction avoided. So it may belong or pass to the host, and those charges may not be stable. At a charge of 0 and −1 the vacancy has moved from the site that is named to a neighbouring one, which may be of another kind. Only the nearest neighbours are listed, so longer bonds may be left out. HSE06 often makes so wide a gap too narrow, by a few tenths of an eV or, in the widest, by over 2 eV, so levels may lie further from one edge or both than is given, and one just inside the true gap may be missed. The edges' error also passes into the formation energies of charged states, and of those with a shallow or localised carrier."]}, "run_times": {"this_property": ["Our DFT code, r²SCAN single point (20 atoms, 54 k-points): 12 s on 4 vCPUs (AMD EPYC).", "Our DFT code, HSE06 single point with band energies (20 atoms, 3×3×3 k-mesh, bands at 4 k-points): 36 s on 16 vCPUs (AMD EPYC).", "Our DFT code, r²SCAN single point with band energies (20 atoms, 100 k-points, bands at 4 k-points): 14 s on 4 vCPUs (AMD EPYC).", "Our DFT code, r²SCAN DFPT Γ-point phonons, permittivity and Born charges with their ground state (20 atoms, 54 k-points, further k-points of its own for the field's response): 31 s on 16 vCPUs (AMD EPYC).", "pydefect, finite-size charge corrections, 18 runs: 2 to 3 s each on 4 vCPUs, summing to 42 s.", "Its runs, timed or not, include those on the perfect crystal, and any on an element, but not those behind its hull of competing phases."]}}